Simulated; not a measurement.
{"formula": "SrCoPdGe2", "space_group": "I-4m2", "property": "magnetic ground state among collinear orders", "method": {"name": "r²SCAN", "program": "dft", "known_error": "On metals of V to Ni other than oxides and halides in our tests, it told rightly whether a magnet has a net moment or is an antiferromagnet in 82 of 96, made strong magnets' net moments 14% too large on average, and gave moments to 13 of 22 that have no magnetic order. Its competing phases and elements may have used any of our builds. Put on one zero, their energies agreed within 0.13 meV per atom in nine of ten, but about one magnetic run in fifty ended in another state."}, "notes": ["The moments are spins alone, and a site's is that within a sphere whose radius is about 0.4 of its atom's shortest bond.", "r²SCAN puts the magnetic metals Cr, Fe and Co too low in energy beside many of their compounds, so one that has been made can seem unstable, most of all where that element is among its competing phases.", "Plain r²SCAN's moments in the antiferromagnetic metals that we tested were about right where the measured ones are large, but 1 to 2 μB too high where those are about 2 μB or less. Plain r²SCAN also gives moments, small or large, to many metals that have no magnetic order."], "caution": "Some of these results are doubtful; see the notes after them.", "values": {"magnetic_order": "antiferromagnetic", "kind_of_order_is_decided_in_this_method": true, "net_moment_μB_per_formula_unit": 0.0, "site_moments_μB": {"Co": [1.58, -1.58]}, "list_of_orders": [{"order": "the ground state's order (spins opposed in all of the Co–Co pairs at 4.26 Å and 1/3 at 6.02 Å)", "energy_meV_per_magnetic_atom": -50}, {"order": "spins opposed in none of the Co–Co pairs at 4.26 Å and 2/3 at 6.02 Å", "energy_meV_per_magnetic_atom": -8.5}, {"order": "parallel spins", "energy_meV_per_magnetic_atom": 0}, {"order": "spins opposed in half of the Co–Co pairs at 4.26 Å and 2/3 at 6.02 Å", "energy_meV_per_magnetic_atom": 99}]}, "structure": {"cell": {"a": 4.25, "c": 10.505}, "sites": [["Sr", "2a", 0, 0, 0], ["Co", "2c", 0, 0.5, 0.25], ["Pd", "2d", 0, 0.5, 0.75], ["Ge", "4e", 0, 0, 0.3665]], "relaxed_in": "r²SCAN", "starting_structure": "a calculated one from the Alexandria database"}, "ground_state": {"method": "r²SCAN", "program": "dft", "energy_above_hull_meV_per_atom": 26}, "notes_on_the_results": {"notes": ["By their coarse meshes of k-points, the list's energies can be several meV off.", "Spins are opposed in all of the Co–Co pairs at 4.25 Å and in none at 6.01 Å. The spins form alternating (110) layers, 3.0 Å apart.", "This is the lowest state found from five collinear starts. The list's distances and energies, per Co, are from rougher runs with fewer k-points, on the structure relaxed from parallel spins. With the two compared states relaxed and with the full k-points, this state lies 58 meV per Co below parallel spins. The list leaves out the state without moments, which lies at +278."]}}